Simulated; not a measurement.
{"formula": "YMg3Rh", "space_group": "P2_1/m", "property": "plasma frequency and Fermi velocity", "method": {"name": "r²SCAN", "program": "The DFT code and BoltzTraP2 26.3.1", "known_error": "In our tests on 28 metals, its plasma frequencies missed the measured ones by 13% in the median and were mostly too high, most of all in the magnets Fe and FeSn, at 1.7 and 2.6 times the measured."}, "notes": ["BoltzTraP2 interpolated the bands from 1932 irreducible k-points. The sums over the Fermi surface are at 300 K, without spin–orbit coupling. The plasma frequency is Drude's, unscreened. All electrons are taken to have one mean free path λ, which isn't calculated. Correlations that make electrons heavier are left out."], "caution": "The crystal's structure or ground state is in some doubt; see the notes after the results.", "values": {"plasma_frequency_eV": 3.74, "rms_fermi_velocity_1e5_m_per_s": 5.27, "resistivity_times_mean_free_path_1e-16_ohm_m2": 19.7, "lowest_plasma_frequency_eV": 3.46, "highest_plasma_frequency_eV": 3.98, "resistivity_times_mean_free_path_along_best_axis_1e-16_ohm_m2": 18.1, "resistivity_times_mean_free_path_along_worst_axis_1e-16_ohm_m2": 22.1}, "structure": {"cell": {"a": 5.331, "b": 5.862, "c": 7.014, "beta": 95.24}, "sites": [["Y", "2e", 0.1282, 0.25, 0.4023], ["Mg", "2e", -0.0781, 0.25, 0.8918], ["Mg", "4f", 0.4098, 0.5005, 0.7891], ["Rh", "2e", 0.6562, 0.25, 0.5344]], "relaxed_in": "r²SCAN", "starting_structure": "a calculated one from the Alexandria database"}, "ground_state": {"method": "r²SCAN", "program": "dft", "energy_above_hull_meV_per_atom": 20, "magnetic_order": "none"}, "notes_on_the_results": {"notes": ["The plasma frequency is 3.98 eV at 6° from [10−1], 3.77 at 10° from [101] and 3.46 along b, with a root mean square of 3.74. On their own k-mesh, these sums have 0.42 states per eV and atom at the Fermi level.", "The resistivity times λ is 18.1 × 10⁻¹⁶ Ω m² at 7° from [10−1], 19.3 at 9° from [101] and 22.1 along b, with a harmonic mean of 19.7.", "The remaining notes are on the crystal's structure and ground state.", "The crystal's relaxation moved far from the starting structure."]}, "run_times": {"this_property": ["r²SCAN single point with band energies, 8 runs (10 atoms, 224 k-points): from 9 s (bands at 108 k-points) to 24 s (bands at 966 k-points) on 16 vCPUs (AMD EPYC), summing to 2.5 min.", "BoltzTraP2, band interpolation and Boltzmann transport, 4 runs (10 atoms, 6 bands): from 4 s (108 irreducible k-points) to 26 s (1,932 irreducible k-points) on 4 vCPUs (AMD EPYC), summing to 43 s.", "Together these used 43 vCPU-minutes."]}}